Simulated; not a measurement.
{"formula": "HfCrMn", "space_group": "Imma", "property": "plasma frequency and Fermi velocity", "method": {"name": "r²SCAN", "program": "The DFT code and BoltzTraP2 26.3.1", "known_error": "In our tests on 28 metals, its plasma frequencies missed the measured ones by 13% in the median and were mostly too high, most of all in the magnets Fe and FeSn, at 1.7 and 2.6 times the measured."}, "notes": ["BoltzTraP2 interpolated the bands from 343 irreducible k-points. The sums over the Fermi surface are at 300 K, without spin–orbit coupling. The plasma frequency is Drude's, unscreened. All electrons are taken to have one mean free path λ, which isn't calculated. Correlations that make electrons heavier are left out.", "These are the figures of the magnetic order that is given, and can change much with that order.", "The remaining notes are on the crystal's structure and ground state.", "r²SCAN puts the magnetic metals Cr, Fe and Co too low in energy beside many of their compounds, so one that has been made can seem unstable, most of all where that element is among its competing phases.", "r²SCAN can give a metal moments that are too large, or that the real one lacks, and can choose the wrong order.", "r²SCAN's large moments on Cr made several metals' volumes over 5% too large in our tests."], "values": {"plasma_frequency_eV": 3.37, "rms_fermi_velocity_1e5_m_per_s": 2.91, "resistivity_times_mean_free_path_1e-16_ohm_m2": 13.2, "lowest_plasma_frequency_eV": 3.01, "highest_plasma_frequency_eV": 3.85, "resistivity_times_mean_free_path_along_best_axis_1e-16_ohm_m2": 10.2, "resistivity_times_mean_free_path_along_worst_axis_1e-16_ohm_m2": 17.2, "spin_polarisation_of_current_percent": -11}, "structure": {"cell": {"a": 5.276, "b": 5.169, "c": 6.977}, "sites": [["Hf", "4e", 0, 0.25, 0.6254], ["Cr", "4c", 0.25, 0.25, 0.25], ["Mn", "4a", 0, 0, 0]], "relaxed_in": "r²SCAN", "starting_structure": "a calculated one from the Open Quantum Materials Database"}, "ground_state": {"method": "r²SCAN", "program": "dft", "energy_above_hull_meV_per_atom": 38, "magnetic_order": "ferrimagnetic"}, "notes_on_the_results": {"notes": ["The plasma frequency is 3.85 eV along b, 3.17 along a and 3.01 along c, with a root mean square of 3.37.", "The resistivity times λ is 10.2 × 10⁻¹⁶ Ω m² along b, 14.2 along a and 17.2 along c, with a harmonic mean of 13.2.", "The mean plasma frequency is 2.25 eV for the majority spin and 2.50 eV for the minority spin, which add in squares. In these sums the two spins have 0.43 and 0.38 states per eV and atom, with root-mean-square velocities of 2.67 and 3.16 × 10⁵ m/s. With one relaxation time, the current's spin polarisation is 11%, in favour of the minority spin."]}, "run_times": {"this_property": ["r²SCAN single point with band energies, 3 runs (6 atoms, 10×10×10 k-mesh, spin-polarised): from 16 s (bands at 125 k-points) to 21 s (bands at 320 k-points) on 16 vCPUs (AMD EPYC), summing to 58 s.", "BoltzTraP2, band interpolation and Boltzmann transport, 2 runs (6 atoms, 9 bands): 5 s (125 irreducible k-points) and 6 s (343 irreducible k-points) on 4 vCPUs (AMD EPYC).", "Together these used 16 vCPU-minutes."]}}